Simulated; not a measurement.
{"material": "amorphous SiO₂/largely crystalline HfO₂ with an oxide layer of 50% B and 50% Sc, at 10.9×10¹⁴ cations/cm²", "family": "thinner and thicker dipole layers between amorphous silica and largely crystalline hafnia", "design": {"dopant": "Sc", "codopant": "B", "share": 50, "cations": 12}, "added_cations_1e14_per_cm2": {"B": 5.44, "Sc": 5.44}, "method": "Learned potentials made this structure. NEP89 quenched the two films, and PET-MAD relaxed them, and then, with every mass set to 25 u, melted the middle of the stack at 5000 K, held it at 3200 K for 4.5 ps, cooled it to 1400 K in 9 ps and then to 100 K, and relaxed it. r²SCAN at 500 eV (PAW, Γ point, dipole correction) then relaxed it for up to 12 steps, towards 0.12 eV/Å. Atoms tagged 0 stayed where the potentials put them, and those tagged 2 moved as one body. The undoped stacks' and crystalline oxides' values were calculated beforehand in the DFT code, with the same PAW files. A threshold shift is the vacuum step of a blank, which is the same stack with a layer of HfO₂, less this stack's. The blank's layer has as many cations as this one. What HSE06 adds to the blank is taken from a blank with eight. No cell was tested for whether bonds still join the silica to the hafnia.", "check_against_measurements": "At this dose the method failed its check. With La, Al and Y, mean shifts from the blank were 0.37 V off, where predicting no shift gives 0.29, though the three came out in the measured order. From the stack with no layer, which wasn't the check's zero, they were 0.20 V off. The measured values were interpolated or scaled from other doses, and the other elements and quantities are unchecked at this one. No measured shift was compared for B. Measured with Sc alone, in other stacks: −0.05 V for a whole film of its oxide, with fixed charge taken out (Adachi et al., ECS Transactions 11(4), 157, 2007).", "limits": "There is no silicon channel, gate metal or fixed charge, and the layer was put at the interface by hand. The potentials have no explicit long-range electrostatics. PET-MAD's energies favour large dipoles more than r²SCAN's do, so it probably exaggerates differences between layers. The slab's free faces can set its gap. The melt's height is fixed by an assumed volume for each oxide, which the added thickness mostly repeats.", "note": "This is one small glass. Its step scatters from glass to glass by 0.6 to 1.2 V, depending on the layer, so only the mean of many is a prediction. A state's shares are as the DFT code divides it among the atoms, and another division would give other shares.", "zero_of_the_shifts": "The blank only adds HfO₂ to HfO₂, which should shift nothing, yet its vacuum step lies 0.41 ± 0.05 V from that of the stack with no layer, for an unknown cause. So the zero of these shifts is unsure by about that much, and those from the blank were mostly more negative than the measured ones. This layer's mean shift is negative from the blank and positive from the stack with no layer, so the calculation doesn't show which way it moves a threshold.", "threshold_shift_of_all_cells_V": {"mean": -0.246, "standard_error": 0.081, "cells": 127, "mean_from_the_stack_with_no_layer": 0.161}, "r2SCAN": {"vacuum_step_hafnia_less_silica_eV": -1.839, "slab_gap_eV": 4.427, "highest_filled_state_shares": {"Si": 0.03, "O": 0.94, "Hf": 0.0, "B": 0.0, "Sc": 0.02}, "lowest_empty_state_shares": {"Si": 0.0, "O": 0.4, "Hf": 0.57, "B": 0.0, "Sc": 0.03}, "threshold_shift_V": 0.152, "largest_force_left_eV_per_angstrom": 0.111, "dopants": {"B": {"effective_coordination_number": 2.98, "oxygen_bond_angstrom": 1.373, "share_of_its_oxygens_on_Si": 0.12, "share_of_its_oxygens_on_Hf": 0.5}, "Sc": {"effective_coordination_number": 4.82, "oxygen_bond_angstrom": 2.071, "share_of_its_oxygens_on_Si": 0.19, "share_of_its_oxygens_on_Hf": 0.67}}, "Si_O_Si_bridges": 45, "oxygens_on_one_Si": 6, "O_O_bonds": 0}, "structure_from_the_learned_potentials": {"cell_angstrom": [10.5, 10.5, 30.0], "elements": "Si O Si O O O O O O Si O O O O Si Si O Si O Si O O O O Si O Si Si O O Si O O Si Si Si O O O Si O Si O O O Si Si Si Si O O O O O O O O O O O Si Si O O Si O O Si O O O O Hf O O O O O O O O O O O Hf Hf Hf O Hf O O O O O Hf Hf O O Hf O Hf O O O Hf O O O O Hf Hf O O Hf O O O O Hf Hf O O Hf Hf O O Hf O O Hf O O O Hf Hf O O O Hf O Hf O Hf O B O B Sc O Sc Sc O B O O O O O O B O O O O O Sc Sc B O Sc O B O O", "tags": "111010101100101011100001100001100000100110101101111001101110001000011100111121222112111212221112212122221211222122212111211211122111122112212222111111111111111111111111111111", "positions_angstrom": [[6.207, 9.723, 10.944], [10.345, 0.772, 10.458], [2.534, 9.022, 11.723], [9.895, 1.526, 6.326], [6.2, 2.613, 12.326], [2.95, 8.216, 5.604], [3.701, 8.926, 12.829], [3.954, 6.67, 9.029], [8.424, 1.391, 11.978], [9.61, 0.262, 11.877], [7.539, 0.433, 5.558], [5.524, 9.154, 5.529], [3.011, 8.393, 15.018], [8.316, 4.594, 7.97], [0.19, 1.724, 14.242], [4.426, 3.384, 8.852], [3.687, 1.904, 12.547], [7.257, 4.352, 9.151], [1.852, 2.309, 10.655], [0.412, 2.685, 6.869], [1.203, 8.597, 7.515], [1.874, 0.763, 8.493], [1.94, 2.366, 6.453], [7.528, 5.579, 10.201], [8.396, 5.622, 11.568], [10.326, 4.081, 6.304], [7.068, 9.426, 5.999], [8.041, 10.284, 8.599], [0.317, 2.795, 8.498], [5.58, 8.489, 10.099], [2.16, 1.642, 12.112], [9.375, 7.399, 7.549], [2.1, 6.208, 7.098], [9.219, 7.242, 5.932], [4.06, 9.236, 6.258], [2.875, 1.327, 7.303], [10.258, 0.418, 13.387], [3.12, 4.274, 8.523], [8.546, 5.795, 5.607], [7.668, 2.74, 11.649], [6.508, 9.307, 12.448], [1.636, 7.568, 6.325], [7.63, 6.472, 12.715], [5.764, 4.244, 8.498], [7.563, 3.028, 10.059], [4.933, 1.977, 11.549], [8.265, 1.59, 6.434], [4.223, 8.249, 9.274], [0.638, 6.945, 10.734], [4.552, 3.03, 10.397], [7.554, 10.135, 10.1], [0.289, 7.352, 5.399], [3.415, 0.221, 6.26], [9.939, 6.054, 11.38], [3.055, 8.907, 10.189], [9.588, 9.929, 8.263], [8.296, 4.122, 12.298], [5.249, 0.538, 10.889], [9.203, 9.22, 11.994], [7.849, 1.303, 8.013], [10.303, 8.498, 8.313], [2.657, 5.803, 8.573], [1.534, 6.015, 9.746], [7.112, 9.356, 7.631], [8.732, 4.411, 6.426], [4.313, 8.902, 7.81], [8.168, 8.371, 5.398], [0.905, 1.626, 9.522], [1.258, 2.403, 13.215], [10.453, 8.08, 9.829], [4.19, 2.051, 7.949], [7.878, 3.098, 5.933], [4.252, 10.17, 19.022], [6.08, 0.675, 18.911], [0.793, 5.864, 20.891], [9.496, 8.952, 19.127], [0.816, 4.204, 24.601], [1.029, 3.155, 20.364], [4.317, 4.204, 24.601], [0.817, 9.453, 24.602], [9.569, 1.795, 22.592], [4.305, 0.572, 20.922], [4.058, 6.749, 17.266], [7.817, 9.452, 24.601], [7.82, 4.678, 19.087], [9.888, 5.734, 16.501], [6.076, 7.038, 20.501], [4.318, 9.453, 24.602], [9.588, 7.384, 20.488], [6.068, 9.77, 22.782], [6.066, 1.797, 22.592], [9.568, 9.77, 22.781], [7.753, 8.327, 20.775], [9.674, 6.073, 18.866], [0.717, 4.72, 19.171], [2.567, 8.302, 24.172], [4.314, 7.013, 24.539], [0.546, 7.422, 16.582], [9.568, 3.053, 24.174], [9.998, 0.939, 18.822], [4.318, 5.638, 23.071], [7.82, 4.204, 24.602], [7.82, 7.011, 24.542], [4.319, 1.763, 24.549], [7.555, 9.684, 19.33], [2.567, 4.522, 22.783], [5.6, 8.745, 19.569], [0.963, 9.568, 17.242], [9.568, 4.517, 22.779], [6.068, 3.053, 24.175], [9.568, 8.302, 24.173], [7.742, 3.181, 20.619], [0.818, 7.011, 24.546], [4.319, 0.391, 23.076], [2.562, 7.048, 22.588], [4.29, 6.248, 20.944], [0.818, 1.762, 24.548], [2.51, 0.847, 18.977], [5.558, 3.399, 16.599], [0.871, 9.907, 19.345], [2.569, 1.8, 22.594], [4.763, 1.624, 16.201], [9.554, 2.028, 20.46], [2.568, 3.055, 24.176], [0.793, 1.472, 15.692], [0.843, 8.387, 20.702], [2.706, 2.044, 20.57], [6.069, 4.52, 22.784], [6.068, 7.046, 22.59], [6.051, 2.133, 20.339], [7.841, 5.822, 20.867], [9.513, 3.462, 18.919], [7.942, 0.626, 20.811], [7.819, 0.388, 23.074], [0.817, 5.64, 23.072], [0.783, 0.663, 20.999], [4.326, 3.121, 20.349], [7.818, 1.761, 24.544], [0.819, 0.39, 23.075], [7.436, 7.897, 15.292], [7.82, 5.637, 23.072], [9.571, 7.046, 22.59], [6.068, 8.303, 24.172], [2.569, 9.774, 22.785], [0.052, 8.714, 16.696], [7.13, 3.097, 15.125], [3.525, 5.566, 17.775], [2.686, 8.287, 16.888], [6.313, 6.089, 18.764], [6.185, 6.7, 16.83], [7.956, 8.382, 13.242], [1.485, 7.764, 11.864], [8.312, 2.434, 15.358], [9.32, 2.638, 14.425], [7.287, 8.652, 17.47], [5.865, 5.228, 15.535], [2.468, 5.723, 18.718], [8.003, 5.361, 17.026], [4.069, 9.96, 16.976], [4.37, 0.35, 15.921], [2.796, 8.695, 19.096], [4.285, 10.376, 14.634], [6.425, 3.318, 18.399], [8.516, 1.797, 16.519], [9.375, 5.559, 14.682], [10.291, 2.145, 17.228], [7.568, 4.978, 14.349], [8.025, 8.576, 16.327], [0.546, 4.256, 17.111], [2.484, 7.103, 20.487], [1.932, 0.022, 11.947], [3.666, 9.214, 14.182], [9.316, 9.068, 16.221], [3.949, 4.354, 17.382]]}, "structure_after_r2SCAN": {"cell_angstrom": [10.5, 10.5, 30.0], "elements": "Si O Si O O O O O O Si O O O O Si Si O Si O Si O O O O Si O Si Si O O Si O O Si Si Si O O O Si O Si O O O Si Si Si Si O O O O O O O O O O O Si Si O O Si O O Si O O O O Hf O O O O O O O O O O O Hf Hf Hf O Hf O O O O O Hf Hf O O Hf O Hf O O O Hf O O O O Hf Hf O O Hf O O O O Hf Hf O O Hf Hf O O Hf O O Hf O O O Hf Hf O O O Hf O Hf O Hf O B O B Sc O Sc Sc O B O O O O O O B O O O O O Sc Sc B O Sc O B O O", "tags": "111010101100101011100001100001100000100110101101111001101110001000011100111121222112111212221112212122221211222122212111211211122111122112212222111111111111111111111111111111", "positions_angstrom": [[6.257, 9.693, 10.948], [10.395, 0.822, 10.473], [2.59, 9.057, 11.708], [9.895, 1.526, 6.326], [6.262, 2.618, 12.323], [2.95, 8.216, 5.604], [3.806, 9.027, 12.767], [3.954, 6.67, 9.029], [8.478, 1.405, 11.995], [9.693, 0.316, 11.895], [7.539, 0.433, 5.558], [5.524, 9.154, 5.529], [3.345, 8.421, 14.983], [8.316, 4.594, 7.97], [0.385, 1.787, 14.206], [4.426, 3.384, 8.852], [3.761, 1.892, 12.532], [7.259, 4.358, 9.152], [1.946, 2.326, 10.592], [0.412, 2.685, 6.869], [1.203, 8.597, 7.515], [1.874, 0.763, 8.493], [1.94, 2.366, 6.453], [7.547, 5.576, 10.224], [8.46, 5.615, 11.561], [10.326, 4.081, 6.304], [7.068, 9.426, 5.999], [8.041, 10.284, 8.599], [0.317, 2.795, 8.498], [5.603, 8.473, 10.102], [2.251, 1.664, 12.043], [9.375, 7.399, 7.549], [2.1, 6.208, 7.098], [9.219, 7.242, 5.932], [4.06, 9.236, 6.258], [2.875, 1.327, 7.303], [10.327, 0.496, 13.41], [3.12, 4.274, 8.523], [8.546, 5.795, 5.607], [7.722, 2.743, 11.636], [6.606, 9.258, 12.44], [1.636, 7.568, 6.325], [7.765, 6.429, 12.776], [5.764, 4.244, 8.498], [7.589, 3.033, 10.051], [5.008, 1.97, 11.537], [8.265, 1.59, 6.434], [4.246, 8.245, 9.27], [0.688, 6.972, 10.736], [4.603, 3.014, 10.39], [7.602, 10.107, 10.11], [0.289, 7.352, 5.399], [3.415, 0.221, 6.26], [9.991, 6.069, 11.365], [3.087, 8.933, 10.171], [9.588, 9.929, 8.263], [8.411, 4.102, 12.274], [5.321, 0.523, 10.9], [9.329, 9.263, 12.003], [7.849, 1.303, 8.013], [10.303, 8.498, 8.313], [2.657, 5.803, 8.573], [1.552, 6.016, 9.752], [7.112, 9.356, 7.631], [8.732, 4.411, 6.426], [4.313, 8.902, 7.81], [8.168, 8.371, 5.398], [0.938, 1.65, 9.511], [1.348, 2.47, 13.106], [10.489, 8.098, 9.832], [4.19, 2.051, 7.949], [7.878, 3.098, 5.933], [4.759, 10.217, 18.946], [6.583, 0.721, 18.847], [1.289, 5.914, 20.828], [9.994, 9.018, 19.089], [1.33, 4.271, 24.544], [1.554, 3.223, 20.263], [4.832, 4.272, 24.545], [1.331, 9.521, 24.545], [10.083, 1.862, 22.535], [4.81, 0.624, 20.861], [4.564, 6.81, 17.214], [8.332, 9.52, 24.544], [8.296, 4.716, 19.013], [10.358, 5.782, 16.368], [6.583, 7.086, 20.447], [4.833, 9.52, 24.545], [10.085, 7.431, 20.423], [6.582, 9.838, 22.725], [6.58, 1.864, 22.536], [10.083, 9.837, 22.724], [8.254, 8.371, 20.728], [10.152, 6.134, 18.792], [1.192, 4.796, 19.089], [3.081, 8.37, 24.116], [4.828, 7.08, 24.482], [0.973, 7.483, 16.507], [10.083, 3.12, 24.118], [10.514, 1.013, 18.78], [4.832, 5.705, 23.015], [8.334, 4.271, 24.546], [8.334, 7.079, 24.485], [4.833, 1.83, 24.492], [8.054, 9.733, 19.3], [3.081, 4.589, 22.726], [6.086, 8.797, 19.546], [1.436, 9.609, 17.205], [10.083, 4.584, 22.722], [6.582, 3.12, 24.118], [10.083, 8.369, 24.116], [8.231, 3.23, 20.547], [1.332, 7.078, 24.489], [4.833, 0.458, 23.019], [3.076, 7.116, 22.531], [4.795, 6.302, 20.888], [1.333, 1.83, 24.491], [3.02, 0.896, 18.913], [5.883, 3.421, 16.604], [1.378, 9.964, 19.297], [3.084, 1.868, 22.537], [5.062, 1.649, 16.198], [10.065, 2.096, 20.404], [3.082, 3.122, 24.12], [1.105, 1.497, 15.592], [1.341, 8.439, 20.648], [3.208, 2.094, 20.506], [6.583, 4.588, 22.727], [6.583, 7.113, 22.533], [6.549, 2.174, 20.28], [8.352, 5.867, 20.81], [10.008, 3.527, 18.876], [8.452, 0.684, 20.763], [8.333, 0.455, 23.018], [1.331, 5.707, 23.015], [1.301, 0.728, 20.945], [4.828, 3.166, 20.301], [8.332, 1.829, 24.487], [1.333, 0.457, 23.018], [7.866, 7.982, 15.275], [8.334, 5.704, 23.016], [10.085, 7.113, 22.533], [6.582, 8.37, 24.115], [3.083, 9.841, 22.728], [0.507, 8.779, 16.646], [7.401, 3.044, 15.179], [3.968, 5.669, 17.725], [3.126, 8.297, 16.861], [6.823, 6.144, 18.712], [6.668, 6.749, 16.793], [8.1, 8.374, 13.206], [1.554, 7.786, 11.863], [8.606, 2.453, 15.447], [9.588, 2.769, 14.505], [7.776, 8.686, 17.464], [6.286, 5.246, 15.565], [2.888, 5.89, 18.616], [8.496, 5.375, 16.932], [4.528, 9.943, 16.907], [4.701, 0.377, 15.865], [3.291, 8.758, 19.062], [4.531, 10.453, 14.565], [6.856, 3.378, 18.346], [8.885, 1.824, 16.592], [9.782, 5.608, 14.574], [10.72, 2.217, 17.173], [7.97, 4.918, 14.383], [8.489, 8.649, 16.304], [0.997, 4.307, 17.023], [2.984, 7.169, 20.43], [1.964, 0.049, 11.926], [3.897, 9.291, 14.122], [9.769, 9.15, 16.194], [4.316, 4.419, 17.383]]}, "run_times": ["melt and quench of 2 cells with the learned potential PET-MAD, 64 runs (174 atoms): 3,039 to 5,379 s each on 4 vCPUs (AMD EPYC).", "r²SCAN relaxation, 127 runs (174 atoms): 98 to 826 s each on 16 vCPUs (AMD EPYC, Intel Xeon).", "HSE06 single point, 4 runs (174 atoms): 584 to 919 s each on 16 vCPUs (AMD EPYC, Intel Xeon)."]}